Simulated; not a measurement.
{"series": "Ions by the loss of X from Si(vinyl)X, in the gas", "what_changes": "the ligand X", "about": "These values are gathered from the members' own records, and the series may have further members that aren't given here. A pair of members is compared in the methods that have both. The methods disagree on it if two put it in opposite orders, each by more than any stated margin, and it's otherwise too close to tell if one is within that margin. Signs are counted likewise. A percentage is null where the mean size is within the margin. Agreement between methods doesn't show that they're right.", "quantities": [{"quantity": "the threshold at 0 K of dissociative attachment, with the electron on what is lost, in eV", "methods_and_checks": ["A threshold is the least energy that an electron has to bring for the parts at rest, with no barrier or resonance calculated, and a negative one means that the step gives out energy. Single points in PySCF, in a triple-zeta basis with diffuse functions (quadruple zeta for CCSD(T)), on ωB97X-D3(BJ) structures, with a shared spin–orbit shift and, unless the value is vertical, zero-point energy. A member may never have been made. Each ion has the lowest form that any start reached. Other isomers weren't searched for, and may lie lower. Thresholds of attachment aren't checked against measurements."], "members": [{"member": "e⁻ + SiH(vinyl) → Si(vinyl) + H⁻ (X = H)", "ωB97M-V": 2.48, "PBE0-D3(BJ)": 2.45, "r²SCAN-D4": 2.33, "B2GP-PLYP-D3(BJ)": 2.66, "CCSD(T)": 2.51}, {"member": "e⁻ + SiMe(vinyl) → Si(vinyl) + CH3⁻ (X = Me)", "ωB97M-V": 3.16, "PBE0-D3(BJ)": 3.11, "r²SCAN-D4": 2.97, "B2GP-PLYP-D3(BJ)": 3.16, "CCSD(T)": 3.1}, {"member": "e⁻ + Si(vinyl)2 → Si(vinyl) + C2H3⁻ (X = vinyl, vinyl)", "ωB97M-V": 2.97, "PBE0-D3(BJ)": 2.98, "r²SCAN-D4": 2.85, "B2GP-PLYP-D3(BJ)": 3.06, "CCSD(T)": 2.97}, {"member": "e⁻ + Si(vinyl)F → Si(vinyl) + F⁻ (X = F)", "ωB97M-V": 3.0, "PBE0-D3(BJ)": 2.83, "r²SCAN-D4": 2.82, "B2GP-PLYP-D3(BJ)": 2.91, "CCSD(T)": 2.95}, {"member": "e⁻ + Si(vinyl)Cl → Si(vinyl) + Cl⁻ (X = Cl)", "ωB97M-V": 1.02, "PBE0-D3(BJ)": 0.94, "r²SCAN-D4": 0.86, "B2GP-PLYP-D3(BJ)": 1.0, "CCSD(T)": 0.97}], "agreement": {"margin": 0.05, "all methods": {"on_each_member's_sign": {"agree": 5, "disagree": 0}, "on_each_pair's_order": {"agree": 9, "disagree": 0, "too_close_to_tell": 1}}, "PBE0-D3(BJ) against ωB97M-V": {"on_each_member's_sign": {"agree": 5, "disagree": 0}, "on_each_pair's_order": {"agree": 9, "disagree": 0, "too_close_to_tell": 1}, "mean_difference": -0.064, "mean_absolute_difference_as_percent_of_the_mean_size": 2.7, "mean_absolute_difference_in_changes_between_members_as_percent_of_their_mean_size": 8.5}, "r²SCAN-D4 against ωB97M-V": {"on_each_member's_sign": {"agree": 5, "disagree": 0}, "on_each_pair's_order": {"agree": 9, "disagree": 0, "too_close_to_tell": 1}, "mean_difference": -0.16, "mean_absolute_difference_as_percent_of_the_mean_size": 6.3, "mean_absolute_difference_in_changes_between_members_as_percent_of_their_mean_size": 3.5}, "B2GP-PLYP-D3(BJ) against ωB97M-V": {"on_each_member's_sign": {"agree": 5, "disagree": 0}, "on_each_pair's_order": {"agree": 9, "disagree": 0, "too_close_to_tell": 1}, "mean_difference": 0.032, "mean_absolute_difference_as_percent_of_the_mean_size": 3.0, "mean_absolute_difference_in_changes_between_members_as_percent_of_their_mean_size": 13.5}, "CCSD(T) against ωB97M-V": {"on_each_member's_sign": {"agree": 5, "disagree": 0}, "on_each_pair's_order": {"agree": 9, "disagree": 0, "too_close_to_tell": 1}, "mean_difference": -0.026, "mean_absolute_difference_as_percent_of_the_mean_size": 1.5, "mean_absolute_difference_in_changes_between_members_as_percent_of_their_mean_size": 4.8}}}, {"quantity": "the threshold at 0 K of dissociative ionisation, in eV", "methods_and_checks": ["A threshold is the least energy that an electron has to bring for the parts at rest, with no barrier or resonance calculated, and a negative one means that the step gives out energy. Single points in PySCF, in a triple-zeta basis with diffuse functions (quadruple zeta for CCSD(T)), on ωB97X-D3(BJ) structures, with a shared spin–orbit shift and, unless the value is vertical, zero-point energy. A member may never have been made. Each ion has the lowest form that any start reached. Other isomers weren't searched for, and may lie lower. The check that follows covers only the members that are marked as within it. On 16 measured thresholds of dissociative ionisation (of halomethanes, three hydrides and three carbonyls), ωB97M-V is off by a mean of 0.25 eV (2.1%), which passes the limit of 3% that was set beforehand, as do its trends."], "members": [{"member": "e⁻ + SiH(vinyl) → Si(vinyl)⁺ + H + 2 e⁻ (X = H)", "ωB97M-V": 9.82, "PBE0-D3(BJ)": 9.9, "r²SCAN-D4": 9.97, "B2GP-PLYP-D3(BJ)": 9.9, "CCSD(T)": 10.04}, {"member": "e⁻ + SiMe(vinyl) → Si(vinyl)⁺ + CH3 + 2 e⁻ (X = Me)", "ωB97M-V": 9.79, "PBE0-D3(BJ)": 9.9, "r²SCAN-D4": 9.8, "B2GP-PLYP-D3(BJ)": 9.84, "CCSD(T)": 9.95}, {"member": "e⁻ + Si(vinyl)2 → Si(vinyl)⁺ + C2H3 + 2 e⁻ (X = vinyl, vinyl)", "ωB97M-V": 10.25, "PBE0-D3(BJ)": 10.37, "r²SCAN-D4": 10.28, "B2GP-PLYP-D3(BJ)": 10.39, "CCSD(T)": 10.44}, {"member": "e⁻ + Si(vinyl)F → Si(vinyl)⁺ + F + 2 e⁻ (X = F)", "ωB97M-V": 12.91, "PBE0-D3(BJ)": 12.91, "r²SCAN-D4": 13.07, "B2GP-PLYP-D3(BJ)": 12.99, "CCSD(T)": 13.1}, {"member": "e⁻ + Si(vinyl)Cl → Si(vinyl)⁺ + Cl + 2 e⁻ (X = Cl)", "ωB97M-V": 11.18, "PBE0-D3(BJ)": 11.32, "r²SCAN-D4": 11.4, "B2GP-PLYP-D3(BJ)": 11.24, "CCSD(T)": 11.3}], "agreement": {"margin": 0.05, "all methods": {"on_each_member's_sign": {"agree": 5, "disagree": 0}, "on_each_pair's_order": {"agree": 9, "disagree": 0, "too_close_to_tell": 1}}, "PBE0-D3(BJ) against ωB97M-V": {"on_each_member's_sign": {"agree": 5, "disagree": 0}, "on_each_pair's_order": {"agree": 9, "disagree": 0, "too_close_to_tell": 1}, "mean_difference": 0.09, "mean_absolute_difference_as_percent_of_the_mean_size": 0.8, "mean_absolute_difference_in_changes_between_members_as_percent_of_their_mean_size": 4.2}, "r²SCAN-D4 against ωB97M-V": {"on_each_member's_sign": {"agree": 5, "disagree": 0}, "on_each_pair's_order": {"agree": 9, "disagree": 0, "too_close_to_tell": 1}, "mean_difference": 0.114, "mean_absolute_difference_as_percent_of_the_mean_size": 1.1, "mean_absolute_difference_in_changes_between_members_as_percent_of_their_mean_size": 7.2}, "B2GP-PLYP-D3(BJ) against ωB97M-V": {"on_each_member's_sign": {"agree": 5, "disagree": 0}, "on_each_pair's_order": {"agree": 9, "disagree": 0, "too_close_to_tell": 1}, "mean_difference": 0.082, "mean_absolute_difference_as_percent_of_the_mean_size": 0.8, "mean_absolute_difference_in_changes_between_members_as_percent_of_their_mean_size": 2.6}, "CCSD(T) against ωB97M-V": {"on_each_member's_sign": {"agree": 5, "disagree": 0}, "on_each_pair's_order": {"agree": 9, "disagree": 0, "too_close_to_tell": 1}, "mean_difference": 0.176, "mean_absolute_difference_as_percent_of_the_mean_size": 1.6, "mean_absolute_difference_in_changes_between_members_as_percent_of_their_mean_size": 3.0}}}, {"quantity": "the threshold at 0 K of dissociative attachment, with the electron on what remains, in eV", "methods_and_checks": ["A threshold is the least energy that an electron has to bring for the parts at rest, with no barrier or resonance calculated, and a negative one means that the step gives out energy. Single points in PySCF, in a triple-zeta basis with diffuse functions (quadruple zeta for CCSD(T)), on ωB97X-D3(BJ) structures, with a shared spin–orbit shift and, unless the value is vertical, zero-point energy. A member may never have been made. Each ion has the lowest form that any start reached. Other isomers weren't searched for, and may lie lower. Thresholds of attachment aren't checked against measurements."], "members": [{"member": "e⁻ + SiH(vinyl) → Si(vinyl)⁻ + H (X = H)", "ωB97M-V": 2.27, "PBE0-D3(BJ)": 1.85, "r²SCAN-D4": 1.74, "B2GP-PLYP-D3(BJ)": 2.13, "CCSD(T)": 2.13}, {"member": "e⁻ + SiMe(vinyl) → Si(vinyl)⁻ + CH3 (X = Me)", "ωB97M-V": 2.24, "PBE0-D3(BJ)": 1.86, "r²SCAN-D4": 1.57, "B2GP-PLYP-D3(BJ)": 2.07, "CCSD(T)": 2.04}, {"member": "e⁻ + Si(vinyl)2 → Si(vinyl)⁻ + C2H3 (X = vinyl, vinyl)", "ωB97M-V": 2.7, "PBE0-D3(BJ)": 2.32, "r²SCAN-D4": 2.04, "B2GP-PLYP-D3(BJ)": 2.62, "CCSD(T)": 2.52}, {"member": "e⁻ + Si(vinyl)F → Si(vinyl)⁻ + F (X = F)", "ωB97M-V": 5.37, "PBE0-D3(BJ)": 4.87, "r²SCAN-D4": 4.83, "B2GP-PLYP-D3(BJ)": 5.23, "CCSD(T)": 5.19}, {"member": "e⁻ + Si(vinyl)Cl → Si(vinyl)⁻ + Cl (X = Cl)", "ωB97M-V": 3.64, "PBE0-D3(BJ)": 3.28, "r²SCAN-D4": 3.16, "B2GP-PLYP-D3(BJ)": 3.47, "CCSD(T)": 3.39}], "agreement": {"margin": 0.05, "all methods": {"on_each_member's_sign": {"agree": 5, "disagree": 0}, "on_each_pair's_order": {"agree": 9, "disagree": 0, "too_close_to_tell": 1}}, "PBE0-D3(BJ) against ωB97M-V": {"on_each_member's_sign": {"agree": 5, "disagree": 0}, "on_each_pair's_order": {"agree": 9, "disagree": 0, "too_close_to_tell": 1}, "mean_difference": -0.408, "mean_absolute_difference_as_percent_of_the_mean_size": 12.6, "mean_absolute_difference_in_changes_between_members_as_percent_of_their_mean_size": 4.2}, "r²SCAN-D4 against ωB97M-V": {"on_each_member's_sign": {"agree": 5, "disagree": 0}, "on_each_pair's_order": {"agree": 9, "disagree": 0, "too_close_to_tell": 1}, "mean_difference": -0.576, "mean_absolute_difference_as_percent_of_the_mean_size": 17.8, "mean_absolute_difference_in_changes_between_members_as_percent_of_their_mean_size": 6.7}, "B2GP-PLYP-D3(BJ) against ωB97M-V": {"on_each_member's_sign": {"agree": 5, "disagree": 0}, "on_each_pair's_order": {"agree": 9, "disagree": 0, "too_close_to_tell": 1}, "mean_difference": -0.14, "mean_absolute_difference_as_percent_of_the_mean_size": 4.3, "mean_absolute_difference_in_changes_between_members_as_percent_of_their_mean_size": 2.8}, "CCSD(T) against ωB97M-V": {"on_each_member's_sign": {"agree": 5, "disagree": 0}, "on_each_pair's_order": {"agree": 9, "disagree": 0, "too_close_to_tell": 1}, "mean_difference": -0.19, "mean_absolute_difference_as_percent_of_the_mean_size": 5.9, "mean_absolute_difference_in_changes_between_members_as_percent_of_their_mean_size": 3.1}}}]}